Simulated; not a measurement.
{"formula": "CuAlCl4", "space_group": "P-42c", "property": "point defect", "of": {"defect": "Mg on Al's site"}, "method": {"name": "DD-RSH-CAM supercell at one k-point, with the atoms held where r²SCAN left them after a search in PBEsol, and corrected for its size", "program": "VASP 6.6.1, with our DFT code for the band gap and the permittivities, and pydefect 0.10.1 for the correction", "known_error": "Four deep acceptors' levels were 0.4 to 1.2 eV deeper than measured."}, "notes": ["Charges from +1 to −1 were calculated, in a supercell of 48 atoms whose images lie 10.9 Å apart. There, at one mean-value k-point, away from Γ, VASP relaxed nine defect structures with PBEsol, and then, with r²SCAN, the best at each charge that the defect held. A relaxation stops, often at its first step in the second functional, once it is predicted to gain under 4 meV more in the first or 8 meV in the second, and that gain is counted. One that runs out of steps may have up to 50 meV left. The size correction (after Kumagai and Oba) uses a static permittivity of 4.1 to 5.4 by axis.", "Each charge's spin was chosen at a k-point that splits degenerate levels, and in PBEsol unless another came close there, so a higher one may be the true one. Only the nearest neighbours are listed, so longer bonds may be left out.", "The remaining notes are on the crystal's structure and ground state.", "r²SCAN puts Cu's and Ag's filled d levels too high, so such a compound's gap is typically 1 to 2 eV too narrow, and can close."], "caution": "Some of these results are doubtful; see the notes after them.", "values": {"host_band_gap_eV": 7.38, "stable_charges": [1, 0, -1], "further_charges_may_be_stable": true, "transition_levels": [{"charges": "+1/0", "above_valence_band_eV": 2.65, "below_conduction_band_eV": 4.72}, {"charges": "0/-1", "above_valence_band_eV": 3.67, "below_conduction_band_eV": 3.71}]}, "structure": {"cell": {"a": 5.432, "c": 10.016}, "sites": [["Cu", "2e", 0, 0, 0], ["Al", "2b", 0.5, 0, 0.25], ["Cl", "8n", 0.2329, 0.2711, 0.6278]], "relaxed_in": "r²SCAN", "starting_structure": "a calculated one from the Materials Project"}, "ground_state": {"method": "r²SCAN", "program": "our DFT code", "energy_above_hull_meV_per_atom": 0, "magnetic_order": "none"}, "notes_on_the_results": {"notes": ["VASP then ran DD-RSH-CAM on four of the defect's structures and on the perfect cell, with the atoms held. Those are the states that were stable in r²SCAN or might become so, and the hybrid hasn't tested any other charge. The valence-band top is the perfect cell's highest level, moved by r²SCAN's step from its k-point to the true top, and the gap of 7.4 eV is DD-RSH-CAM's by our DFT code. DD-RSH-CAM's share of exact exchange falls from 100% at short range to 34% at long range, which is the inverse of the crystal's electronic permittivity, and is half way between at 0.4 Å. In our tests DD-RSH-CAM gives Cu₂O its measured gap, but makes those of CuCl, CuBr and CuI 0.5 to 0.8 eV too wide.", "As the Fermi level rises through the gap, the defect's charge goes from +1 to 0, then −1. (+1/0) lies 2.65 eV above the valence-band top and 4.72 eV below the conduction-band bottom. (0/−1) lies 3.67 eV above the valence-band top and 3.71 eV below the conduction-band bottom.", "Counting from the valence-band top, the study from r²SCAN's energies, in HSE06's gap of 4.5 eV, has (0/−1) at 1.44 eV. That puts (0/−1) 3.05 eV below HSE06's conduction-band bottom. That study's energy at a charge of 0 isn't plain r²SCAN's, whose self-interaction tends to spread a carrier. The trapped hole's energy is taken from its orbital, as calculated in the same structure without that carrier.", "At a charge of −1, it has 4 Cl at 2.32 Å, where Al had 4 Cl at 2.16 Å. At a charge of 0, with one unpaired electron and 94% of the atoms' spin on one Cu, it has 4 Cl at 2.30 to 2.43 Å, where Al had 4 Cl at 2.16 Å. At a charge of +1, with two unpaired electrons and 95% of the atoms' spin on two Cu, it has 4 Cl at 2.33 Å, where Al had 4 Cl at 2.16 Å.", "At a charge of +1, DD-RSH-CAM leaves a force of 1.4 eV/Å, net of any in the perfect cell, on an atom, so that state might gain up to some tenths of an eV by relaxing. With self-interaction taken out, the study in r²SCAN traps a hole 1.44 eV from the valence-band top, at a charge of 0. Methods can differ by half an eV or more on such a carrier, even on one structure.", "No starting structure put a second hole into the first one's distortion, so a state with two may lie lower than any here, which would deepen its level or add one."]}, "run_times": {"this_property": ["Our DFT code, r²SCAN DFPT permittivity and Born charges with their ground state (12 atoms, 36 k-points, further k-points of its own for the field's response): 15 s on 16 vCPUs (AMD EPYC).", "Our DFT code, RPA@r²SCAN dielectric matrix at one q-point with its ground state (12 atoms, 2 k-points, 1,233 empty bands, 150 eV screening cutoff): 30 s on 16 vCPUs (Intel Xeon).", "Our DFT code, DD-RSH-CAM single point (12 atoms, 18 k-points): 34 s on 16 vCPUs (Intel Xeon).", "Our DFT code, DD-RSH-CAM's screened stand-in single point with band energies (12 atoms, 18 k-points, bands at 1 k-point): 32 s on 16 vCPUs (Intel Xeon).", "Our DFT code, r²SCAN single point (12 atoms, 36 k-points): 6 s on 4 vCPUs (Intel Xeon 6975P-C).", "Our DFT code, HSE06 single point with band energies (12 atoms, 18 k-points, bands at 1 k-point): 29 s on 16 vCPUs (AMD EPYC).", "Our DFT code, r²SCAN single point with band energies (12 atoms, 64 k-points, bands at 4 k-points): 13 s on 4 vCPUs (AMD EPYC).", "Our DFT code, r²SCAN DFPT Γ-point phonons, permittivity and Born charges with their ground state (12 atoms, 36 k-points, further k-points of its own for the field's response): 62 s on 4 vCPUs (Intel Xeon 6975P-C).", "pydefect, finite-size charge corrections, 15 runs: 2 to 5 s each on 4 vCPUs, summing to 44 s.", "Its runs, timed or not, include those on the perfect crystal, and the semilocal search for the defect's structures."]}}